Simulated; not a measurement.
{"formula": "Ag2ZnSnS4", "space_group": "I-42m", "property": "quasiparticle band gap", "method": {"name": "G₀W₀ from r²SCAN with the DFT code's correction for the incomplete basis, without phonons or spin–orbit coupling, but for the values that name the coupling", "program": "The DFT code, with the basis correction from", "known_error": "In our tests on 29 compounds of Ag, G₀W₀ from r²SCAN with the basis correction and the self-energy's diagonal alone missed 16 measured band gaps by 0.2 eV on average (by 7% in the median) and by 0.4 at worst, and was too wide in 4 and too narrow in 12. It lay from 0.27 eV below to 0.70 eV above the 13 measured optical gaps, which excitons can lower, and differed from them by 9% in the median. Spin–orbit coupling was included in those tests."}, "notes": ["For the gap with spin–orbit coupling, each band edge is moved as the coupling moves it in r²SCAN.", "The remaining notes are on the crystal's structure and ground state.", "A real form can lie above another if it is made at high pressure or temperature. DFT can also misrank two forms, as r²SCAN puts rutile above anatase, and hcp Co above bcc."], "caution": "The crystal's structure or ground state is in some doubt; see the notes after the results.", "structure": {"cell": {"a": 5.482, "c": 12.202}, "sites": [["Ag", "4d", 0, 0.5, 0.25], ["Zn", "2a", 0, 0, 0], ["Sn", "2b", 0, 0, 0.5], ["S", "8i", 0.2442, 0.2442, 0.1145]], "relaxed_in": "r²SCAN", "starting_structure": "a calculated one from the Materials Project"}, "values": {"band_gap_eV": 1.55, "gap_type": "direct", "valence_top_at": "Γ", "conduction_bottom_at": "Γ", "least_direct_gap_eV": 1.55, "numerical_error_eV": 0.25, "quasiparticle_weight_at_valence_top": 0.75, "quasiparticle_weight_at_conduction_bottom": 0.79, "gap_between_the_same_states_in_r²SCAN_eV": 0.67, "gap_between_the_same_states_with_bare_exchange_eV": 7.2, "band_gap_with_spin_orbit_eV": 1.53, "least_direct_gap_with_spin_orbit_eV": 1.53}, "ground_state": {"method": "r²SCAN", "program": "dft", "energy_above_hull_meV_per_atom": 20, "band_gap_eV": 0.67, "band_gap_with_spin_orbit_eV": 0.65, "magnetic_order": "none"}, "notes_on_the_results": {"notes": ["On 288 k-points, with the screening and the empty bands cut off at 100 eV, G₀W₀'s gap is an unconverged 1.24 eV between the final edge states. Extrapolating the mesh, from 72 and 288 points, changes that by +0.02 eV. The DFT code's own correction for the incomplete basis, taken from two further runs on 72 k-points, one without it and one with it and with the program's own choice of bands and screening cutoff, changes it by +0.29 eV. The numerical error is about ±0.25 eV, mostly from the basis. The basis's share of that error isn't measured for this crystal, but is taken as 40% of the correction, and at least 0.25 eV.", "The compact d levels of Ag and Zn converge very slowly with the basis in GW, so where they form a band edge, the gap rests on the DFT code's correction for that basis, and may be off by a few tenths of an eV. Its accuracy isn't established for Zn, where the error may be larger.", "As is usual, this G₀W₀ takes only the self-energy's diagonal, and linearises the quasiparticle equation. The weights Z are from the runs without the basis correction.", "The DFT code gives the quasiparticle levels and their correction for the basis, and our own scripts extrapolate them in k-points and interpolate them onto a denser mesh of k-points.", "The remaining notes are on the crystal's structure and ground state.", "The crystal lies 20 meV per atom above another structure of this formula, one from Alexandria in space group I-4."]}, "run_times": {"this_property": ["G₀W₀@r²SCAN quasiparticle energies with their ground state (8 atoms, 32 k-points, 460 bands, 100 eV screening cutoff): 21 s on 4 vCPUs (AMD EPYC).", "G₀W₀@r²SCAN quasiparticle energies with their ground state (8 atoms, 72 k-points, 460 bands, 100 eV screening cutoff): 15 s on 16 vCPUs (AMD EPYC).", "G₀W₀@r²SCAN quasiparticle energies with their ground state (8 atoms, 288 k-points, 460 bands, 100 eV screening cutoff): 74 s on 60 vCPUs (AMD EPYC).", "r²SCAN single point with band energies, 2 runs (8 atoms, 147 k-points): 11 s (bands at 24 k-points) and 15 s (bands at 17 k-points) on 4 vCPUs (Intel Xeon 6975P-C).", "G₀W₀@r²SCAN quasiparticle energies without the basis correction, with their ground state (8 atoms, 72 k-points, 460 bands, 100 eV screening cutoff): 4.2 min on 4 vCPUs (Intel Xeon).", "G₀W₀@r²SCAN quasiparticle energies with the basis correction, with their ground state (8 atoms, 72 k-points, 280 bands, 100 eV screening cutoff): 2.4 min on 4 vCPUs (Intel Xeon).", "r²SCAN+SOC single point with band energies (8 atoms, 75 k-points, with a search for the band edges over many further k-points): 26 s on 4 vCPUs (AMD EPYC 9R45).", "Together these used 1.8 vCPU-hours."]}}